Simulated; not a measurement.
{"material": "amorphous Ca₀.₉Si₀.₁O₁.₁ on GaN", "family": "amorphous insulators on GaN and silicon carbide", "design": {"channel": "GaN", "host": "Ca", "guest": "Si", "share": 0.1, "nitrogen": 0}, "what": "one periodic stack of amorphous Ca₀.₉Si₀.₁O₁.₁ and GaN(0001), with two interfaces", "formula": "Ca50Ga120H18N120O71Si6", "method": "Quenched from the melt with the learned potential PET-MAD, and partly relaxed in r²SCAN with the channel's inner planes held. The barriers use this stack's line-up, HSE06 edges for the channel, and dielectric-dependent PBE0 edges for the vibrating glass. The channel is two mirrored halves, whose backs are capped with hydrogen and face each other across a gap.", "check_against_measurements": {"summary": "Barriers for holes were compared with 18 photoemission values from three groups, mostly of simple oxides on GaN. A change of insulator within one group's values was 0.63 eV off, against 1.03 eV for predicting no change, but among the metal oxides alone it was hardly better than predicting no change. Barriers for electrons failed the same check (1.6 eV off, no better than no change), and oxynitrides, the interface's own dipole and the other properties are unchecked.", "properties": {"barrier for holes": {"bar": "missed, with an error in a change of 0.63 eV, where 0.5 was allowed and predicting no change gives 1.03", "least_change_taken_as_resolved": "0.65 eV"}}, "failed": {"barrier for electrons": "an error in a change of 1.63 eV, against a bar of 0.50 and 1.60 for predicting no change"}}, "known_limit": "Against 12 measured cases on GaN and SiC, ten of this method's conduction edges were within about 0.8 eV, as often high as low. MgO's was about 3 eV too low, and that of an oxide of Al and Ti 1.5 eV too high. So a change in the barrier for electrons between insulators was no better than predicting none.", "caveats": ["By our own rule, a cell is partly crystallised if its cations' strongest Bragg peak is over half a perfect crystal's. Glassy ones have 0.15 to 0.4 of it, and some lie between.", "The hybrid's gaps of these glasses can miss those of real films by about 2 eV either way. Silica's is 9.9 eV against a measured 8.9 (Afanas'ev and Stesmans, 2000), and MgO's barriers on GaN are 2.3 eV for holes and 0.1 for electrons, against a measured 1.2 and 2.8 (Supardan and colleagues, 2019)."], "quench_ps": 13.8, "partly_crystallised": false, "strongest_bragg_peak_of_the_cations": 0.245, "barriers_ev": {"electrons": 1.441, "holes": 0.675}, "r2scan_gap_at_one_k_point_ev": 1.597, "largest_force_left_ev_angstrom": 0.242, "structure_from_learned_potential": {"lattice_angstrom": [[9.567, 5.524, 0.0], [-9.567, 5.524, 0.0], [0.0, 0.0, 50.459]], "sites_fractional": [["Ga", 0.0011, 0.4957, 0.5471], ["Ga", 0.1638, 0.8286, 0.5576], ["Ga", 0.0024, 0.0063, 0.558], ["Ga", 0.1644, 0.3425, 0.5562], ["Ga", 0.34, 0.6716, 0.5561], ["Ga", 0.33, 0.16, 0.5577], ["Ga", 0.497, 0.4894, 0.5551], ["Ga", 0.6692, 0.8305, 0.5579], ["Ga", 0.5041, 0.0049, 0.56], ["Ga", 0.6697, 0.3357, 0.5589], ["Ga", 0.8411, 0.673, 0.5458], ["Ga", 0.8313, 0.1588, 0.5586], ["N", 0.1683, 0.6646, 0.5428], ["N", 0.3321, 0.9924, 0.5444], ["N", 0.1679, 0.1738, 0.5444], ["N", 0.3369, 0.5029, 0.5432], ["N", 0.5068, 0.8383, 0.5443], ["N", 0.5006, 0.3251, 0.5434], ["N", 0.6667, 0.6618, 0.5431], ["N", 0.8329, 0.9955, 0.5437], ["N", 0.6707, 0.1706, 0.5449], ["N", 0.8351, 0.5011, 0.5422], ["N", 0.0061, 0.8418, 0.5423], ["N", 0.9927, 0.3255, 0.5418], ["Ga", 0.1698, 0.6694, 0.5038], ["Ga", 0.3349, 0.9998, 0.5057], ["Ga", 0.1675, 0.1678, 0.5055], ["Ga", 0.3333, 0.5003, 0.5046], ["Ga", 0.5017, 0.8357, 0.5056], ["Ga", 0.4997, 0.331, 0.505], ["Ga", 0.6632, 0.6667, 0.5037], ["Ga", 0.8333, 0.9994, 0.5054], ["Ga", 0.667, 0.1664, 0.5061], ["Ga", 0.8308, 0.4969, 0.5026], ["Ga", 0.0047, 0.8387, 0.5035], ["Ga", 0.9988, 0.3287, 0.5034], ["N", 0.0, 0.5, 0.4919], ["N", 0.1667, 0.8333, 0.4919], ["N", 0.0, 0.0, 0.4919], ["N", 0.1667, 0.3333, 0.4919], ["N", 0.3333, 0.6667, 0.4919], ["N", 0.3333, 0.1667, 0.4919], ["N", 0.5, 0.5, 0.4919], ["N", 0.6667, 0.8333, 0.4919], ["N", 0.5, 0.0, 0.4919], ["N", 0.6667, 0.3333, 0.4919], ["N", 0.8333, 0.6667, 0.4919], ["N", 0.8333, 0.1667, 0.4919], ["Ga", 0.0, 0.5, 0.4531], ["Ga", 0.1667, 0.8333, 0.4531], ["Ga", 0.0, 0.0, 0.4531], ["Ga", 0.1667, 0.3333, 0.4531], ["Ga", 0.3333, 0.6667, 0.4531], ["Ga", 0.3333, 0.1667, 0.4531], ["Ga", 0.5, 0.5, 0.4531], ["Ga", 0.6667, 0.8333, 0.4531], ["Ga", 0.5, 0.0, 0.4531], ["Ga", 0.6667, 0.3333, 0.4531], ["Ga", 0.8333, 0.6667, 0.4531], ["Ga", 0.8333, 0.1667, 0.4531], ["N", 0.1667, 0.6667, 0.4404], ["N", 0.3333, 1.0, 0.4404], ["N", 0.1667, 0.1667, 0.4404], ["N", 0.3333, 0.5, 0.4404], ["N", 0.5, 0.8333, 0.4404], ["N", 0.5, 0.3333, 0.4404], ["N", 0.6667, 0.6667, 0.4404], ["N", 0.8333, 1.0, 0.4404], ["N", 0.6667, 0.1667, 0.4404], ["N", 0.8333, 0.5, 0.4404], ["N", 0.0, 0.8333, 0.4404], ["N", 1.0, 0.3333, 0.4404], ["Ga", 0.1667, 0.6667, 0.4016], ["Ga", 0.3333, 1.0, 0.4016], ["Ga", 0.1667, 0.1667, 0.4016], ["Ga", 0.3333, 0.5, 0.4016], ["Ga", 0.5, 0.8333, 0.4016], ["Ga", 0.5, 0.3333, 0.4016], ["Ga", 0.6667, 0.6667, 0.4016], ["Ga", 0.8333, 1.0, 0.4016], ["Ga", 0.6667, 0.1667, 0.4016], ["Ga", 0.8333, 0.5, 0.4016], ["Ga", 0.0, 0.8333, 0.4016], ["Ga", 1.0, 0.3333, 0.4016], ["N", 0.0, 0.5, 0.3889], ["N", 0.1667, 0.8333, 0.3889], ["N", 0.0, 0.0, 0.3889], ["N", 0.1667, 0.3333, 0.3889], ["N", 0.3333, 0.6667, 0.3889], ["N", 0.3333, 0.1667, 0.3889], ["N", 0.5, 0.5, 0.3889], ["N", 0.6667, 0.8333, 0.3889], ["N", 0.5, 0.0, 0.3889], ["N", 0.6667, 0.3333, 0.3889], ["N", 0.8333, 0.6667, 0.3889], ["N", 0.8333, 0.1667, 0.3889], ["Ga", 0.0, 0.5, 0.3502], ["Ga", 0.1667, 0.8333, 0.3502], ["Ga", 0.0, 0.0, 0.3502], ["Ga", 0.1667, 0.3333, 0.3502], ["Ga", 0.3333, 0.6667, 0.3502], ["Ga", 0.3333, 0.1667, 0.3502], ["Ga", 0.5, 0.5, 0.3502], ["Ga", 0.6667, 0.8333, 0.3502], ["Ga", 0.5, 0.0, 0.3502], ["Ga", 0.6667, 0.3333, 0.3502], ["Ga", 0.8333, 0.6667, 0.3502], ["Ga", 0.8333, 0.1667, 0.3502], ["N", 0.1667, 0.6667, 0.3375], ["N", 0.3333, 1.0, 0.3375], ["N", 0.1667, 0.1667, 0.3375], ["N", 0.3333, 0.5, 0.3375], ["N", 0.5, 0.8333, 0.3375], ["N", 0.5, 0.3333, 0.3375], ["N", 0.6667, 0.6667, 0.3375], ["N", 0.8333, 1.0, 0.3375], ["N", 0.6667, 0.1667, 0.3375], ["N", 0.8333, 0.5, 0.3375], ["N", 0.0, 0.8333, 0.3375], ["N", 1.0, 0.3333, 0.3375], ["H", 0.3333, 1.0, 0.3173], ["H", 0.1667, 0.1667, 0.3173], ["H", 0.3333, 0.5, 0.3173], ["H", 0.5, 0.8333, 0.3173], ["H", 0.6667, 0.6667, 0.3173], ["H", 0.6667, 0.1667, 0.3173], ["H", 0.8333, 0.5, 0.3173], ["H", 0.0, 0.8333, 0.3173], ["H", 1.0, 0.3333, 0.3173], ["Ga", 0.9865, 0.4777, 0.9995], ["Ga", 0.166, 0.8365, 0.0052], ["Ga", 0.9984, 0.0111, 0.998], ["Ga", 0.196, 0.3394, 0.0016], ["Ga", 0.3295, 0.6758, 0.9991], ["Ga", 0.3225, 0.1453, 0.9984], ["Ga", 0.4834, 0.4835, 0.9995], ["Ga", 0.652, 0.8077, 0.9987], ["Ga", 0.5167, 0.002, 0.9967], ["Ga", 0.6605, 0.3407, 0.9976], ["Ga", 0.8484, 0.669, 0.9983], ["Ga", 0.8329, 0.1621, 0.0059], ["N", 0.1526, 0.659, 0.0118], ["N", 0.3435, 0.9921, 0.0129], ["N", 0.168, 0.1631, 0.0133], ["N", 0.3379, 0.516, 0.0146], ["N", 0.5013, 0.8326, 0.0125], ["N", 0.4864, 0.3193, 0.0124], ["N", 0.6666, 0.6489, 0.0115], ["N", 0.8213, 0.9874, 0.0121], ["N", 0.6715, 0.176, 0.0121], ["N", 0.8328, 0.4967, 0.0125], ["N", 0.0024, 0.8451, 0.0129], ["N", 0.0105, 0.3246, 0.0124], ["Ga", 0.1653, 0.6646, 0.0515], ["Ga", 0.3365, 0.0009, 0.0516], ["Ga", 0.167, 0.1656, 0.0516], ["Ga", 0.3349, 0.5029, 0.0523], ["Ga", 0.5004, 0.8337, 0.0508], ["Ga", 0.4983, 0.3316, 0.0509], ["Ga", 0.6665, 0.6636, 0.0506], ["Ga", 0.8316, 0.9962, 0.0516], ["Ga", 0.665, 0.168, 0.0514], ["Ga", 0.8326, 0.4995, 0.0509], ["Ga", 0.9988, 0.8346, 0.0518], ["Ga", 0.0029, 0.3338, 0.052], ["N", 0.0, 0.5, 0.0642], ["N", 0.1667, 0.8333, 0.0642], ["N", 0.0, 0.0, 0.0642], ["N", 0.1667, 0.3333, 0.0642], ["N", 0.3333, 0.6667, 0.0642], ["N", 0.3333, 0.1667, 0.0642], ["N", 0.5, 0.5, 0.0642], ["N", 0.6667, 0.8333, 0.0642], ["N", 0.5, 0.0, 0.0642], ["N", 0.6667, 0.3333, 0.0642], ["N", 0.8333, 0.6667, 0.0642], ["N", 0.8333, 0.1667, 0.0642], ["Ga", 0.0, 0.5, 0.1029], ["Ga", 0.1667, 0.8333, 0.1029], ["Ga", 0.0, 0.0, 0.1029], ["Ga", 0.1667, 0.3333, 0.1029], ["Ga", 0.3333, 0.6667, 0.1029], ["Ga", 0.3333, 0.1667, 0.1029], ["Ga", 0.5, 0.5, 0.1029], ["Ga", 0.6667, 0.8333, 0.1029], ["Ga", 0.5, 0.0, 0.1029], ["Ga", 0.6667, 0.3333, 0.1029], ["Ga", 0.8333, 0.6667, 0.1029], ["Ga", 0.8333, 0.1667, 0.1029], ["N", 0.1667, 0.6667, 0.1156], ["N", 0.3333, 1.0, 0.1156], ["N", 0.1667, 0.1667, 0.1156], ["N", 0.3333, 0.5, 0.1156], ["N", 0.5, 0.8333, 0.1156], ["N", 0.5, 0.3333, 0.1156], ["N", 0.6667, 0.6667, 0.1156], ["N", 0.8333, 1.0, 0.1156], ["N", 0.6667, 0.1667, 0.1156], ["N", 0.8333, 0.5, 0.1156], ["N", 0.0, 0.8333, 0.1156], ["N", 1.0, 0.3333, 0.1156], ["Ga", 0.1667, 0.6667, 0.1544], ["Ga", 0.3333, 1.0, 0.1544], ["Ga", 0.1667, 0.1667, 0.1544], ["Ga", 0.3333, 0.5, 0.1544], ["Ga", 0.5, 0.8333, 0.1544], ["Ga", 0.5, 0.3333, 0.1544], ["Ga", 0.6667, 0.6667, 0.1544], ["Ga", 0.8333, 1.0, 0.1544], ["Ga", 0.6667, 0.1667, 0.1544], ["Ga", 0.8333, 0.5, 0.1544], ["Ga", 0.0, 0.8333, 0.1544], ["Ga", 1.0, 0.3333, 0.1544], ["N", 0.0, 0.5, 0.1671], ["N", 0.1667, 0.8333, 0.1671], ["N", 0.0, 0.0, 0.1671], ["N", 0.1667, 0.3333, 0.1671], ["N", 0.3333, 0.6667, 0.1671], ["N", 0.3333, 0.1667, 0.1671], ["N", 0.5, 0.5, 0.1671], ["N", 0.6667, 0.8333, 0.1671], ["N", 0.5, 0.0, 0.1671], ["N", 0.6667, 0.3333, 0.1671], ["N", 0.8333, 0.6667, 0.1671], ["N", 0.8333, 0.1667, 0.1671], ["Ga", 0.0, 0.5, 0.2059], ["Ga", 0.1667, 0.8333, 0.2059], ["Ga", 0.0, 0.0, 0.2059], ["Ga", 0.1667, 0.3333, 0.2059], ["Ga", 0.3333, 0.6667, 0.2059], ["Ga", 0.3333, 0.1667, 0.2059], ["Ga", 0.5, 0.5, 0.2059], ["Ga", 0.6667, 0.8333, 0.2059], ["Ga", 0.5, 0.0, 0.2059], ["Ga", 0.6667, 0.3333, 0.2059], ["Ga", 0.8333, 0.6667, 0.2059], ["Ga", 0.8333, 0.1667, 0.2059], ["N", 0.1667, 0.6667, 0.2186], ["N", 0.3333, 1.0, 0.2186], ["N", 0.1667, 0.1667, 0.2186], ["N", 0.3333, 0.5, 0.2186], ["N", 0.5, 0.8333, 0.2186], ["N", 0.5, 0.3333, 0.2186], ["N", 0.6667, 0.6667, 0.2186], ["N", 0.8333, 1.0, 0.2186], ["N", 0.6667, 0.1667, 0.2186], ["N", 0.8333, 0.5, 0.2186], ["N", 0.0, 0.8333, 0.2186], ["N", 1.0, 0.3333, 0.2186], ["H", 0.3333, 1.0, 0.2388], ["H", 0.1667, 0.1667, 0.2388], ["H", 0.3333, 0.5, 0.2388], ["H", 0.5, 0.8333, 0.2388], ["H", 0.6667, 0.6667, 0.2388], ["H", 0.6667, 0.1667, 0.2388], ["H", 0.8333, 0.5, 0.2388], ["H", 0.0, 0.8333, 0.2388], ["H", 1.0, 0.3333, 0.2388], ["Ca", 0.7251, 0.2089, 0.6182], ["O", 0.1139, 0.6341, 0.8556], ["Ca", 0.5998, 0.1734, 0.8701], ["Si", 0.5856, 0.0719, 0.7308], ["Ca", 0.179, 0.1355, 0.6741], ["O", 0.767, 0.5207, 0.9071], ["O", 0.3195, 0.5598, 0.7367], ["O", 0.0047, 0.2346, 0.8699], ["O", 0.5614, 0.2554, 0.9106], ["O", 0.7286, 0.7625, 0.851], ["Si", 0.6045, 0.4112, 0.8986], ["O", 0.9831, 0.088, 0.7551], ["Ca", 0.7544, 0.6916, 0.8051], ["O", 0.2046, 0.4598, 0.9188], ["Si", 0.8659, 0.2029, 0.8867], ["Ca", 0.2276, 0.3251, 0.8869], ["Ca", 0.0556, 0.769, 0.6734], ["Ca", 0.9745, 0.6694, 0.884], ["O", 0.2639, 0.9795, 0.6773], ["Ca", 0.7342, 0.6458, 0.9398], ["O", 0.3258, 0.603, 0.648], ["O", 0.5407, 0.6517, 0.6975], ["O", 0.3883, 0.2983, 0.6916], ["O", 0.3594, 0.0434, 0.8674], ["Si", 0.9716, 0.0165, 0.7259], ["Ca", 0.4105, 0.2598, 0.9417], ["O", 0.6532, 0.4575, 0.7419], ["Ca", 0.7829, 0.9687, 0.7776], ["O", 0.0821, 0.903, 0.8692], ["Si", 0.2131, 0.619, 0.7306], ["Si", 0.2221, 0.0555, 0.8761], ["O", 0.5131, 0.9481, 0.7084], ["Ca", 0.218, 0.85, 0.8409], ["Ca", 0.4443, 0.7722, 0.6777], ["O", 0.3074, 0.7034, 0.964], ["O", 0.0194, 0.1354, 0.7031], ["Ca", 0.8275, 0.4403, 0.7256], ["O", 0.7322, 0.0585, 0.8749], ["O", 0.3291, 0.3861, 0.9711], ["O", 0.3151, 0.5102, 0.86], ["Ca", 0.7827, 0.4796, 0.6588], ["O", 0.6603, 0.578, 0.6449], ["O", 0.6706, 0.7958, 0.5938], ["O", 0.9737, 0.9059, 0.6511], ["Ca", 0.3441, 0.5022, 0.6107], ["O", 0.9288, 0.7071, 0.9645], ["O", 0.5704, 0.3838, 0.8671], ["Ca", 0.065, 0.9275, 0.7787], ["O", 0.2228, 0.1153, 0.906], ["O", 0.8244, 0.3236, 0.8843], ["O", 0.2129, 0.6688, 0.6999], ["Ca", 0.0585, 0.9443, 0.9354], ["O", 0.1556, 0.7597, 0.9143], ["Ca", 0.0865, 0.6365, 0.9494], ["O", 0.0145, 0.5853, 0.6471], ["O", 0.8556, 0.617, 0.6967], ["Ca", 0.0597, 0.2242, 0.6167], ["O", 0.2741, 0.2988, 0.638], ["Ca", 0.1481, 0.9584, 0.6161], ["Ca", 0.5136, 0.8421, 0.6154], ["Ca", 0.9411, 0.9849, 0.8487], ["O", 0.9584, 0.4174, 0.9641], ["O", 0.5795, 0.0226, 0.9624], ["Ca", 0.4202, 0.9732, 0.7811], ["O", 0.0073, 0.0059, 0.594], ["Ca", 0.521, 0.3149, 0.7738], ["Ca", 0.4044, 0.5402, 0.7859], ["Ca", 0.12, 0.601, 0.6083], ["O", 0.5321, 0.4779, 0.8117], ["O", 0.8056, 0.8973, 0.7197], ["O", 0.265, 0.7585, 0.7495], ["O", 0.2698, 0.064, 0.9651], ["Ca", 0.7526, 0.7619, 0.676], ["O", 0.8314, 0.8524, 0.9182], ["Ca", 0.1322, 0.3354, 0.758], ["Ca", 0.4185, 0.2581, 0.832], ["Ca", 0.4443, 0.4769, 0.6645], ["O", 0.5091, 0.4691, 0.9134], ["O", 0.6371, 0.3774, 0.9633], ["O", 0.9164, 0.6919, 0.7751], ["Ca", 0.7153, 0.6123, 0.6037], ["O", 0.2126, 0.1625, 0.8547], ["Ca", 0.8096, 0.1013, 0.6826], ["Ca", 0.7569, 0.9697, 0.9444], ["O", 0.7131, 0.2049, 0.7156], ["Ca", 0.4114, 0.5976, 0.9396], ["O", 0.4734, 0.7802, 0.9099], ["O", 0.1654, 0.4758, 0.7949], ["Ca", 0.6737, 0.841, 0.8876], ["O", 0.9127, 0.9342, 0.8066], ["O", 0.3377, 0.6876, 0.5919], ["O", 0.8738, 0.1813, 0.9194], ["Ca", 0.5331, 0.5597, 0.8523], ["O", 0.8511, 0.1459, 0.5941], ["O", 0.4601, 0.1015, 0.7407], ["Ca", 0.8305, 0.9489, 0.6217], ["O", 0.0607, 0.9332, 0.7287], ["O", 0.6626, 0.9094, 0.6543], ["Ca", 0.1118, 0.4771, 0.6673], ["Ca", 0.7655, 0.3237, 0.9328], ["O", 0.9388, 0.2546, 0.6513], ["O", 0.6266, 0.75, 0.964], ["Ca", 0.2617, 0.6397, 0.8894], ["Ca", 0.0608, 0.2978, 0.9457], ["O", 0.103, 0.774, 0.5915], ["Ca", 0.2628, 0.9161, 0.7197], ["O", 0.9828, 0.0663, 0.9641], ["O", 0.5357, 0.0271, 0.5957], ["O", 0.3378, 0.3422, 0.764], ["Ca", 0.1158, 0.4441, 0.8386], ["O", 0.7056, 0.3821, 0.5942], ["O", 0.6344, 0.7339, 0.7708], ["O", 0.6228, 0.0059, 0.7564], ["O", 0.1419, 0.4007, 0.5896], ["O", 0.4977, 0.1574, 0.8061], ["Ca", 0.4508, 0.4418, 0.7252], ["Ca", 0.7992, 0.6905, 0.7389], ["Ca", 0.4842, 0.166, 0.6851], ["Ca", 0.555, 0.7825, 0.7338], ["O", 0.3157, 0.1305, 0.5928], ["O", 0.2079, 0.8594, 0.7982], ["O", 0.5024, 0.4739, 0.591], ["Ca", 0.4777, 0.2877, 0.6171], ["Ca", 0.0913, 0.6381, 0.7814], ["O", 0.0542, 0.4974, 0.7394], ["Ca", 0.3945, 0.8945, 0.9345], ["O", 0.6133, 0.2606, 0.6504]]}, "structure_after_r2scan": {"lattice_angstrom": [[9.567, 5.524, 0.0], [-9.567, 5.524, 0.0], [0.0, 0.0, 50.459]], "sites_fractional": [["Ga", 0.0005, 0.4959, 0.5485], ["Ga", 0.1632, 0.8316, 0.5582], ["Ga", 0.9991, 0.0092, 0.5583], ["Ga", 0.1621, 0.3438, 0.556], ["Ga", 0.3361, 0.6722, 0.5563], ["Ga", 0.3271, 0.1614, 0.5578], ["Ga", 0.4929, 0.491, 0.555], ["Ga", 0.6657, 0.8317, 0.5577], ["Ga", 0.5013, 0.0074, 0.5592], ["Ga", 0.665, 0.3376, 0.5589], ["Ga", 0.8392, 0.673, 0.5472], ["Ga", 0.8271, 0.1611, 0.558], ["N", 0.1654, 0.6667, 0.543], ["N", 0.3297, 0.9948, 0.5442], ["N", 0.1655, 0.1749, 0.5443], ["N", 0.3336, 0.5046, 0.5428], ["N", 0.5034, 0.8391, 0.5442], ["N", 0.4972, 0.3271, 0.5434], ["N", 0.6651, 0.663, 0.5434], ["N", 0.8296, 0.9971, 0.5437], ["N", 0.6674, 0.1733, 0.5444], ["N", 0.8341, 0.5016, 0.5428], ["N", 0.0035, 0.8431, 0.5432], ["N", 0.9907, 0.3261, 0.5416], ["Ga", 0.1691, 0.6693, 0.5041], ["Ga", 0.3343, 0.9999, 0.5058], ["Ga", 0.1672, 0.168, 0.5057], ["Ga", 0.3329, 0.5005, 0.5046], ["Ga", 0.5012, 0.8357, 0.5056], ["Ga", 0.4992, 0.3311, 0.5052], ["Ga", 0.6636, 0.6667, 0.5041], ["Ga", 0.833, 0.9997, 0.5054], ["Ga", 0.6666, 0.167, 0.5059], ["Ga", 0.8311, 0.4973, 0.5032], ["Ga", 0.0043, 0.8386, 0.5042], ["Ga", 0.9985, 0.3293, 0.5035], ["N", 0.0, 0.5, 0.4919], ["N", 0.1667, 0.8333, 0.4919], ["N", 0.0, 0.0, 0.4919], ["N", 0.1667, 0.3333, 0.4919], ["N", 0.3333, 0.6667, 0.4919], ["N", 0.3333, 0.1667, 0.4919], ["N", 0.5, 0.5, 0.4919], ["N", 0.6667, 0.8333, 0.4919], ["N", 0.5, 0.0, 0.4919], ["N", 0.6667, 0.3333, 0.4919], ["N", 0.8333, 0.6667, 0.4919], ["N", 0.8333, 0.1667, 0.4919], ["Ga", 0.0, 0.5, 0.4531], ["Ga", 0.1667, 0.8333, 0.4531], ["Ga", 0.0, 0.0, 0.4531], ["Ga", 0.1667, 0.3333, 0.4531], ["Ga", 0.3333, 0.6667, 0.4531], ["Ga", 0.3333, 0.1667, 0.4531], ["Ga", 0.5, 0.5, 0.4531], ["Ga", 0.6667, 0.8333, 0.4531], ["Ga", 0.5, 0.0, 0.4531], ["Ga", 0.6667, 0.3333, 0.4531], ["Ga", 0.8333, 0.6667, 0.4531], ["Ga", 0.8333, 0.1667, 0.4531], ["N", 0.1667, 0.6667, 0.4404], ["N", 0.3333, 1.0, 0.4404], ["N", 0.1667, 0.1667, 0.4404], ["N", 0.3333, 0.5, 0.4404], ["N", 0.5, 0.8333, 0.4404], ["N", 0.5, 0.3333, 0.4404], ["N", 0.6667, 0.6667, 0.4404], ["N", 0.8333, 1.0, 0.4404], ["N", 0.6667, 0.1667, 0.4404], ["N", 0.8333, 0.5, 0.4404], ["N", 0.0, 0.8333, 0.4404], ["N", 1.0, 0.3333, 0.4404], ["Ga", 0.1667, 0.6667, 0.4016], ["Ga", 0.3333, 1.0, 0.4016], ["Ga", 0.1667, 0.1667, 0.4016], ["Ga", 0.3333, 0.5, 0.4016], ["Ga", 0.5, 0.8333, 0.4016], ["Ga", 0.5, 0.3333, 0.4016], ["Ga", 0.6667, 0.6667, 0.4016], ["Ga", 0.8333, 1.0, 0.4016], ["Ga", 0.6667, 0.1667, 0.4016], ["Ga", 0.8333, 0.5, 0.4016], ["Ga", 0.0, 0.8333, 0.4016], ["Ga", 1.0, 0.3333, 0.4016], ["N", 0.0, 0.5, 0.3889], ["N", 0.1667, 0.8333, 0.3889], ["N", 0.0, 0.0, 0.3889], ["N", 0.1667, 0.3333, 0.3889], ["N", 0.3333, 0.6667, 0.3889], ["N", 0.3333, 0.1667, 0.3889], ["N", 0.5, 0.5, 0.3889], ["N", 0.6667, 0.8333, 0.3889], ["N", 0.5, 0.0, 0.3889], ["N", 0.6667, 0.3333, 0.3889], ["N", 0.8333, 0.6667, 0.3889], ["N", 0.8333, 0.1667, 0.3889], ["Ga", 0.0, 0.5, 0.3502], ["Ga", 0.1667, 0.8333, 0.3502], ["Ga", 0.0, 0.0, 0.3502], ["Ga", 0.1667, 0.3333, 0.3502], ["Ga", 0.3333, 0.6667, 0.3502], ["Ga", 0.3333, 0.1667, 0.3502], ["Ga", 0.5, 0.5, 0.3502], ["Ga", 0.6667, 0.8333, 0.3502], ["Ga", 0.5, 0.0, 0.3502], ["Ga", 0.6667, 0.3333, 0.3502], ["Ga", 0.8333, 0.6667, 0.3502], ["Ga", 0.8333, 0.1667, 0.3502], ["N", 0.1667, 0.6667, 0.3375], ["N", 0.3333, 1.0, 0.3375], ["N", 0.1667, 0.1667, 0.3375], ["N", 0.3333, 0.5, 0.3375], ["N", 0.5, 0.8333, 0.3375], ["N", 0.5, 0.3333, 0.3375], ["N", 0.6667, 0.6667, 0.3375], ["N", 0.8333, 1.0, 0.3375], ["N", 0.6667, 0.1667, 0.3375], ["N", 0.8333, 0.5, 0.3375], ["N", 0.0, 0.8333, 0.3375], ["N", 1.0, 0.3333, 0.3375], ["H", 0.3333, 1.0, 0.3173], ["H", 0.1667, 0.1667, 0.3173], ["H", 0.3333, 0.5, 0.3173], ["H", 0.5, 0.8333, 0.3173], ["H", 0.6667, 0.6667, 0.3173], ["H", 0.6667, 0.1667, 0.3173], ["H", 0.8333, 0.5, 0.3173], ["H", 0.0, 0.8333, 0.3173], ["H", 1.0, 0.3333, 0.3173], ["Ga", 0.9863, 0.4803, 0.9991], ["Ga", 0.1678, 0.8348, 0.004], ["Ga", 0.9981, 0.0116, 0.9978], ["Ga", 0.1884, 0.3382, 0.9989], ["Ga", 0.3296, 0.6775, 0.9988], ["Ga", 0.322, 0.1453, 0.9985], ["Ga", 0.5027, 0.4975, 0.004], ["Ga", 0.6537, 0.8133, 0.9991], ["Ga", 0.5198, 0.0075, 0.9972], ["Ga", 0.6618, 0.3459, 0.998], ["Ga", 0.8546, 0.6723, 0.9987], ["Ga", 0.8335, 0.1669, 0.005], ["N", 0.1533, 0.658, 0.0123], ["N", 0.3438, 0.9933, 0.0128], ["N", 0.1686, 0.1658, 0.0128], ["N", 0.3418, 0.5135, 0.0127], ["N", 0.5012, 0.835, 0.0126], ["N", 0.4863, 0.3222, 0.0128], ["N", 0.6765, 0.6603, 0.0126], ["N", 0.8216, 0.9915, 0.0122], ["N", 0.6725, 0.1807, 0.0125], ["N", 0.834, 0.4996, 0.013], ["N", 0.0069, 0.8477, 0.0129], ["N", 0.0105, 0.3279, 0.0125], ["Ga", 0.1647, 0.6645, 0.0513], ["Ga", 0.3361, 0.0003, 0.0514], ["Ga", 0.167, 0.1664, 0.0509], ["Ga", 0.3338, 0.5022, 0.0515], ["Ga", 0.5001, 0.8341, 0.0508], ["Ga", 0.498, 0.3305, 0.0514], ["Ga", 0.6691, 0.6667, 0.0515], ["Ga", 0.8318, 0.9974, 0.0513], ["Ga", 0.6657, 0.1686, 0.0514], ["Ga", 0.8331, 0.4999, 0.0511], ["Ga", 0.0, 0.8355, 0.0515], ["Ga", 0.0029, 0.3339, 0.0516], ["N", 0.0, 0.5, 0.0642], ["N", 0.1667, 0.8333, 0.0642], ["N", 0.0, 0.0, 0.0642], ["N", 0.1667, 0.3333, 0.0642], ["N", 0.3333, 0.6667, 0.0642], ["N", 0.3333, 0.1667, 0.0642], ["N", 0.5, 0.5, 0.0642], ["N", 0.6667, 0.8333, 0.0642], ["N", 0.5, 0.0, 0.0642], ["N", 0.6667, 0.3333, 0.0642], ["N", 0.8333, 0.6667, 0.0642], ["N", 0.8333, 0.1667, 0.0642], ["Ga", 0.0, 0.5, 0.1029], ["Ga", 0.1667, 0.8333, 0.1029], ["Ga", 0.0, 0.0, 0.1029], ["Ga", 0.1667, 0.3333, 0.1029], ["Ga", 0.3333, 0.6667, 0.1029], ["Ga", 0.3333, 0.1667, 0.1029], ["Ga", 0.5, 0.5, 0.1029], ["Ga", 0.6667, 0.8333, 0.1029], ["Ga", 0.5, 0.0, 0.1029], ["Ga", 0.6667, 0.3333, 0.1029], ["Ga", 0.8333, 0.6667, 0.1029], ["Ga", 0.8333, 0.1667, 0.1029], ["N", 0.1667, 0.6667, 0.1156], ["N", 0.3333, 1.0, 0.1156], ["N", 0.1667, 0.1667, 0.1156], ["N", 0.3333, 0.5, 0.1156], ["N", 0.5, 0.8333, 0.1156], ["N", 0.5, 0.3333, 0.1156], ["N", 0.6667, 0.6667, 0.1156], ["N", 0.8333, 1.0, 0.1156], ["N", 0.6667, 0.1667, 0.1156], ["N", 0.8333, 0.5, 0.1156], ["N", 0.0, 0.8333, 0.1156], ["N", 1.0, 0.3333, 0.1156], ["Ga", 0.1667, 0.6667, 0.1544], ["Ga", 0.3333, 1.0, 0.1544], ["Ga", 0.1667, 0.1667, 0.1544], ["Ga", 0.3333, 0.5, 0.1544], ["Ga", 0.5, 0.8333, 0.1544], ["Ga", 0.5, 0.3333, 0.1544], ["Ga", 0.6667, 0.6667, 0.1544], ["Ga", 0.8333, 1.0, 0.1544], ["Ga", 0.6667, 0.1667, 0.1544], ["Ga", 0.8333, 0.5, 0.1544], ["Ga", 0.0, 0.8333, 0.1544], ["Ga", 1.0, 0.3333, 0.1544], ["N", 0.0, 0.5, 0.1671], ["N", 0.1667, 0.8333, 0.1671], ["N", 0.0, 0.0, 0.1671], ["N", 0.1667, 0.3333, 0.1671], ["N", 0.3333, 0.6667, 0.1671], ["N", 0.3333, 0.1667, 0.1671], ["N", 0.5, 0.5, 0.1671], ["N", 0.6667, 0.8333, 0.1671], ["N", 0.5, 0.0, 0.1671], ["N", 0.6667, 0.3333, 0.1671], ["N", 0.8333, 0.6667, 0.1671], ["N", 0.8333, 0.1667, 0.1671], ["Ga", 0.0, 0.5, 0.2059], ["Ga", 0.1667, 0.8333, 0.2059], ["Ga", 0.0, 0.0, 0.2059], ["Ga", 0.1667, 0.3333, 0.2059], ["Ga", 0.3333, 0.6667, 0.2059], ["Ga", 0.3333, 0.1667, 0.2059], ["Ga", 0.5, 0.5, 0.2059], ["Ga", 0.6667, 0.8333, 0.2059], ["Ga", 0.5, 0.0, 0.2059], ["Ga", 0.6667, 0.3333, 0.2059], ["Ga", 0.8333, 0.6667, 0.2059], ["Ga", 0.8333, 0.1667, 0.2059], ["N", 0.1667, 0.6667, 0.2186], ["N", 0.3333, 1.0, 0.2186], ["N", 0.1667, 0.1667, 0.2186], ["N", 0.3333, 0.5, 0.2186], ["N", 0.5, 0.8333, 0.2186], ["N", 0.5, 0.3333, 0.2186], ["N", 0.6667, 0.6667, 0.2186], ["N", 0.8333, 1.0, 0.2186], ["N", 0.6667, 0.1667, 0.2186], ["N", 0.8333, 0.5, 0.2186], ["N", 0.0, 0.8333, 0.2186], ["N", 1.0, 0.3333, 0.2186], ["H", 0.3333, 1.0, 0.2388], ["H", 0.1667, 0.1667, 0.2388], ["H", 0.3333, 0.5, 0.2388], ["H", 0.5, 0.8333, 0.2388], ["H", 0.6667, 0.6667, 0.2388], ["H", 0.6667, 0.1667, 0.2388], ["H", 0.8333, 0.5, 0.2388], ["H", 0.0, 0.8333, 0.2388], ["H", 1.0, 0.3333, 0.2388], ["Ca", 0.7093, 0.215, 0.6181], ["O", 0.0747, 0.6683, 0.8579], ["Ca", 0.5617, 0.1661, 0.8735], ["Si", 0.5521, 0.073, 0.7276], ["Ca", 0.1343, 0.1332, 0.6756], ["O", 0.7351, 0.5222, 0.9079], ["O", 0.2454, 0.537, 0.7285], ["O", 0.9858, 0.2754, 0.8693], ["O", 0.5263, 0.2549, 0.9136], ["O", 0.724, 0.754, 0.8573], ["Si", 0.5751, 0.4085, 0.8999], ["O", 0.9676, 0.1249, 0.7545], ["Ca", 0.7238, 0.7275, 0.8094], ["O", 0.1723, 0.5007, 0.9182], ["Si", 0.8425, 0.2067, 0.8869], ["Ca", 0.2062, 0.3669, 0.8862], ["Ca", 0.0197, 0.7569, 0.6707], ["Ca", 0.8857, 0.7185, 0.8815], ["O", 0.2184, 0.9802, 0.6761], ["Ca", 0.7234, 0.6383, 0.9432], ["O", 0.2788, 0.5914, 0.6485], ["O", 0.5095, 0.6527, 0.6992], ["O", 0.3369, 0.2938, 0.6949], ["O", 0.3253, 0.0656, 0.8661], ["Si", 0.926, 0.018, 0.7292], ["Ca", 0.3639, 0.2637, 0.9405], ["O", 0.6221, 0.4793, 0.7424], ["Ca", 0.7486, 0.991, 0.777], ["O", 0.0505, 0.9439, 0.8694], ["Si", 0.1597, 0.6213, 0.7283], ["Si", 0.1961, 0.0885, 0.8765], ["O", 0.5101, 0.9449, 0.7066], ["Ca", 0.1697, 0.8735, 0.8402], ["Ca", 0.4099, 0.7632, 0.6786], ["O", 0.3001, 0.7159, 0.9648], ["O", 0.939, 0.0869, 0.7003], ["Ca", 0.7779, 0.4359, 0.7254], ["O", 0.731, 0.0646, 0.8705], ["O", 0.2557, 0.3687, 0.9644], ["O", 0.2957, 0.5509, 0.8585], ["Ca", 0.7445, 0.4696, 0.6592], ["O", 0.6067, 0.5538, 0.6452], ["O", 0.6624, 0.7995, 0.5937], ["O", 0.9221, 0.8674, 0.6469], ["Ca", 0.3337, 0.5041, 0.6121], ["O", 0.928, 0.7055, 0.9647], ["O", 0.5495, 0.3785, 0.8683], ["Ca", 0.0292, 0.9518, 0.7805], ["O", 0.1991, 0.1435, 0.9068], ["O", 0.7731, 0.3033, 0.8901], ["O", 0.1555, 0.678, 0.6982], ["Ca", 0.0587, 0.9352, 0.9351], ["O", 0.1654, 0.8099, 0.9194], ["Ca", 0.0791, 0.6238, 0.9441], ["O", 0.9718, 0.5675, 0.6456], ["O", 0.8208, 0.6176, 0.6955], ["Ca", 0.0424, 0.2323, 0.6162], ["O", 0.2497, 0.2916, 0.6383], ["Ca", 0.1356, 0.9667, 0.6169], ["Ca", 0.5029, 0.8481, 0.6146], ["Ca", 0.932, 0.0482, 0.8482], ["O", 0.9413, 0.4095, 0.9646], ["O", 0.5906, 0.0422, 0.963], ["Ca", 0.395, 0.0111, 0.7787], ["O", 0.9996, 0.0197, 0.5942], ["Ca", 0.519, 0.3892, 0.7804], ["Ca", 0.3687, 0.5709, 0.7996], ["Ca", 0.1192, 0.61, 0.6111], ["O", 0.5145, 0.5045, 0.8179], ["O", 0.7616, 0.8939, 0.7345], ["O", 0.236, 0.7614, 0.7474], ["O", 0.278, 0.0689, 0.9648], ["Ca", 0.7132, 0.7482, 0.6743], ["O", 0.8212, 0.8348, 0.9173], ["Ca", 0.1109, 0.3691, 0.7621], ["Ca", 0.3981, 0.2714, 0.8335], ["Ca", 0.3987, 0.4684, 0.6674], ["O", 0.4727, 0.4692, 0.9109], ["O", 0.6335, 0.3996, 0.9652], ["O", 0.8799, 0.7166, 0.7791], ["Ca", 0.699, 0.6161, 0.6059], ["O", 0.195, 0.2034, 0.856], ["Ca", 0.7515, 0.0936, 0.6807], ["Ca", 0.7571, 0.9652, 0.9447], ["O", 0.6724, 0.2115, 0.712], ["Ca", 0.3924, 0.613, 0.938], ["O", 0.463, 0.806, 0.9104], ["O", 0.1285, 0.5096, 0.7978], ["Ca", 0.6657, 0.8565, 0.8889], ["O", 0.8801, 0.9671, 0.8083], ["O", 0.3322, 0.6868, 0.5919], ["O", 0.8591, 0.1635, 0.9176], ["Ca", 0.5119, 0.5655, 0.8589], ["O", 0.8382, 0.1544, 0.5937], ["O", 0.4137, 0.0882, 0.7327], ["Ca", 0.8148, 0.9562, 0.6216], ["O", 0.0187, 0.9373, 0.7318], ["O", 0.6311, 0.8966, 0.6533], ["Ca", 0.0669, 0.467, 0.6685], ["Ca", 0.7304, 0.307, 0.9357], ["O", 0.9094, 0.2442, 0.6508], ["O", 0.6156, 0.749, 0.9647], ["Ca", 0.2431, 0.6902, 0.8888], ["Ca", 0.0487, 0.3006, 0.9435], ["O", 0.109, 0.7854, 0.5926], ["Ca", 0.2061, 0.9115, 0.719], ["O", 0.9736, 0.056, 0.9639], ["O", 0.5296, 0.0316, 0.5947], ["O", 0.3238, 0.3992, 0.7701], ["Ca", 0.078, 0.4828, 0.8409], ["O", 0.6913, 0.3855, 0.5943], ["O", 0.5664, 0.7619, 0.782], ["O", 0.5902, 0.029, 0.7557], ["O", 0.1366, 0.4067, 0.5887], ["O", 0.4762, 0.1962, 0.8024], ["Ca", 0.4087, 0.4492, 0.7278], ["Ca", 0.792, 0.7039, 0.7385], ["Ca", 0.4387, 0.1672, 0.6855], ["Ca", 0.5123, 0.7837, 0.7389], ["O", 0.3084, 0.1319, 0.5928], ["O", 0.1823, 0.892, 0.797], ["O", 0.4892, 0.4775, 0.5908], ["Ca", 0.4598, 0.2939, 0.6182], ["Ca", 0.0616, 0.6651, 0.7811], ["O", 0.0027, 0.5177, 0.7406], ["Ca", 0.3847, 0.919, 0.9385], ["O", 0.583, 0.2495, 0.6509]]}, "definitions": "The barrier for holes is the channel's valence edge less the insulator's, and that for electrons is the insulator's conduction edge less the channel's. By our own rule, the glass's valence edge passes over one filled level for every 20 anions, which in oxides usually puts it 0.2 to 0.7 eV under the highest, and with nitrogen can put it further. Its conduction edge passes over up to as many empty levels that are spread over fewer than ten atoms.", "run_times": ["r²SCAN and HSE06 on the channel's crystal (4 atoms): 11 s on 16 vCPUs (Intel Xeon).", "melt, quench and vibrations of the glass with PET-MAD, 6 runs (111 atoms): 1,901 to 1,991 s each on 4 vCPUs (AMD EPYC).", "r²SCAN relaxation of the glass in the DFT code, 6 runs (111 atoms): 88 to 778 s each on 16 vCPUs (AMD EPYC, Intel Xeon).", "levels of the glass in the DFT code, once with HSE06 and twice with dielectric-dependent PBE0, 6 runs (111 atoms): 280 to 540 s each on 16 vCPUs (AMD EPYC, Intel Xeon).", "melt and quench of the insulator on the channel with PET-MAD, 10 runs (295 atoms): 713 to 2,824 s each on 16 vCPUs (AMD EPYC, Intel Xeon).", "r²SCAN relaxation of the stack in the DFT code, 10 runs (385 atoms): 631 to 1,367 s each on 16 vCPUs (AMD EPYC, Intel Xeon)."]}